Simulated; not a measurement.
{"formula": "Ti3VC2As2", "space_group": "P3m1", "property": "Bader charges", "method": {"name": "r²SCAN, with Bader's analysis of the density", "program": "our DFT code", "known_error": "In our tests on over 100 crystals, our DFT code's and VASP's mean charges of an element differed by 0.01 e in the median, and by about 0.3 e at most, in perchlorates, where our DFT code's match a calculation with all the electrons."}, "notes": ["Sites are numbered by element in the order of the structure's list, and are given only where an element's atoms differ by 0.05 e or more.", "A Bader charge is not an oxidation state: in a salt it's usually smaller, and in an alloy it also counts how the atoms share the space.", "Our own script averages the atoms' charges, and gives any maximum of the density on a bond between two like atoms of a non-metal or metalloid to those atoms.", "Electrons between the atoms, as in an electride, count as an atom's unless the density has a maximum there."], "structure": {"cell": {"a": 3.178, "c": 11.754}, "sites": [["Ti", "1a", 0, 0, 0], ["Ti", "1a", 0, 0, 0.3168], ["Ti", "1b", "1/3", "2/3", 0.5109], ["V", "1b", "1/3", "2/3", 0.8175], ["C", "1c", "2/3", "1/3", 0.4136], ["C", "1c", "2/3", "1/3", 0.9053], ["As", "1a", 0, 0, 0.6701], ["As", "1b", "1/3", "2/3", 0.1593]], "relaxed_in": "r²SCAN", "starting_structure": "a calculated one from the Open Quantum Materials Database"}, "values": {"mean_charges_e": {"Ti": 1.59, "V": 1.36, "C": -1.95, "As": -1.11}, "charges_of_unlike_sites_e": {"C1": -2.01, "C2": -1.89, "As1": -1.06, "As2": -1.16}, "mean_basin_volumes_Å3": {"Ti": 8.9, "V": 8.9, "C": 13.1, "As": 20.5}}, "ground_state": {"method": "r²SCAN", "program": "our DFT code", "energy_above_hull_meV_per_atom": 7, "magnetic_order": "none"}, "run_times": {"this_property": ["Our DFT code, r²SCAN single point with Bader charges (8 atoms, 972 k-points): 28 s on 4 vCPUs (AMD EPYC)."]}}